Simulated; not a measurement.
{"formula": "BaF2", "space_group": "Fm-3m", "property": "the bulk modulus, at the volume where the RPA's energy is least", "method": {"name": "the RPA on the bulk modulus, starting from the crystal as relaxed in r²SCAN", "program": "VASP 6.6.1; our DFT code", "by_quantity": ["bulk modulus: RPA"], "in_general": "Exact exchange plus correlation in the random-phase approximation (RPA), on r²SCAN's orbitals, at five volumes, without vibrations. The ground state's own method gives the curve's shape. Against measurements listed by Goldzak et al. (2022) and Levämäki et al. (2014), it missed on average by 2% for seven simple insulators, 4% for ten nonmagnetic transition metals and 7% for five soft metals. r²SCAN missed by 3, 8 and 6%. VASP gives the exchange and correlation energies, or our DFT code for a soft metal, and in a check the other repeats them. Our own scripts choose the cells, combine and extrapolate the runs, and fit the curve.", "caveats": ["The error is judged from the energies' scatter and their changes with the settings, and from the error of the volume, on which a modulus depends steeply. It leaves out the RPA's own error."]}, "notes": ["VASP calculated the energy by the RPA, with exact exchange, on r²SCAN's orbitals, at 16.22, 17.93, 19.81, 21.89 and 24.20 Å³ per atom.", "The error is judged from the energies' scatter and their changes with the settings, and from the error of the volume, on which a modulus depends steeply. It leaves out the RPA's own error. The calculations went as far as 125 k-points."], "values": {"bulk_modulus_by_the_RPA_in_GPa": 61}, "structure": {"cell": {"a": 6.195}, "sites": [["Ba", "4a", 0, 0, 0], ["F", "8c", 0.25, 0.25, 0.25]], "relaxed_in": "r²SCAN", "starting_structure": "a measured one from the Crystallography Open Database"}, "notes_on_the_results": {"notes": ["Bulk modulus by the RPA: 61 ± 5 GPa, at zero pressure and without vibrations. That is at 19.78 Å³ per atom, where its energy is least.", "From the same cells r²SCAN gives 61 GPa, at its own 19.81 Å³ per atom.", "At those volumes the RPA's energy lies 177, 42, 0, 33 and 129 meV per atom above the lowest of them, and r²SCAN's figures are 181, 41, 0, 34 and 126.", "r²SCAN's curve is scaled and tilted to fit the RPA's energies, which scatter about it by 2.4 meV per atom. The symmetry is kept, so nothing here tests whether the crystal is stable."], "on_the_method": {"uncertainty_of_the_calculation": {"bulk modulus": "4.4 GPa"}}}, "run_times": {"this_calculation": ["Our DFT code, r²SCAN relaxation in a fixed cell, 5 runs (3 atoms, 9×9×9 k-mesh, 1 step): 2 to 5 s each on 4 vCPUs, summing to 16 s."]}}